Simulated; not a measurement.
{"formula": "Ag2MgSiTe4", "space_group": "I-42m", "property": "electronic permittivity and Born charges", "method": {"name": "HSE06 perturbation theory, with the ions held, on the structure from r²SCAN+rVV10", "program": "dft", "known_error": "In our tests of HSE06 on 19 crystals without moments, the electronic permittivity was typically 2% from the measured one, and at worst 35% too low."}, "notes": ["The structure's stability wasn't tested in HSE06.", "The values leave out spin–orbit coupling.", "The remaining notes are on the crystal's structure and ground state.", "r²SCAN+rVV10 puts Cu's and Ag's filled d levels too high, so such a compound's gap is typically 0.6 to 1.1 eV too narrow, and can close.", "With spin–orbit coupling a gap in r²SCAN+rVV10 is usually too narrow, so it needn't be nearer the real one than the gap without."], "caution": "Some of these results are doubtful; see the notes after them.", "values": {"electronic_permittivity": null, "refractive_index": null, "principal_refractive_indices": null, "birefringence": null, "reflectance_below_the_gap": null, "electronic_polarisability_Å3_per_formula_unit": null, "electronic_permittivity_tensor": null, "born_charges_e": null}, "structure": {"cell": {"a": 6.265, "c": 12.552}, "sites": [["Ag", "4d", 0, 0.5, 0.25], ["Mg", "2a", 0, 0, 0], ["Si", "2b", 0, 0, 0.5], ["Te", "8i", 0.2296, 0.2296, 0.3799]], "relaxed_in": "r²SCAN+rVV10", "starting_structure": "a calculated one, made by putting other elements into a structure from the Materials Project or the Crystallography Open Database and relaxing it with the learned potential PET-OMat"}, "ground_state": {"method": "r²SCAN+rVV10", "program": "dft", "energy_above_hull_meV_per_atom": 26, "magnetic_order": "none"}, "notes_on_the_results": {"notes": ["The numbers that follow are only as calculated, and are too unsure to count as results. The response to a field didn't converge with the k-points of our usual mesh, and no finer one was run.", "Electronic permittivity ε∞, with the ions held: 6.68 in the plane of a and b and 7.27 along c, with a mean of 6.88. Well below the gap and above the vibrations, the mean gives a refractive index of 2.622, and the birefringence is 0.112, with the higher index for a field along c.", "Born charges in e, as means over directions: Ag +1.05, Mg +2.13 (principal values +1.42, +2.49 and +2.49), Si +2.30, Te −1.63 (principal values −2.29, −1.48 and −1.13).", "Where the gap without exact exchange is narrow or closed, as it is here, HSE06's electronic permittivity can be far off."]}, "run_times": {"this_property": ["HSE06 single point (8 atoms, 32 k-points): 38 s on 16 vCPUs (Intel Xeon).", "HSE06 DFPT permittivity and Born charges with their ground state (8 atoms, 32 k-points): 11 min on 16 vCPUs (AMD EPYC).", "Together these used 3.0 vCPU-hours."]}}